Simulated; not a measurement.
{"formula": "Rb2MgZnCl6", "space_group": "R-3m", "property": "spin–orbit splittings at the band edges", "method": {"name": "r²SCAN with spin–orbit coupling", "program": "dft", "known_error": "In our tests on 11 semiconductors with no atom heavier than tellurium, r²SCAN's split-off energies were typically 5% under the measured ones (in Carrier and Wei, arXiv:cond-mat/0403409), while its gaps are usually too narrow, and its spin splittings have had only one test against measurement (Sakano et al., arXiv:1205.3005)."}, "notes": ["The bands, and so the gap, were made self-consistent with spin–orbit coupling, with no atom moved.", "The crystal has an inversion, which with time reversal keeps every level twofold, so no band's spins are split.", "The remaining notes are on the crystal's structure and ground state.", "The gap of a halide in r²SCAN+rVV10 is typically 25 to 35% too narrow, by our tests."], "structure": {"cell": {"a": 6.994, "c": 35.041}, "sites": [["Rb", "6c", 0, 0, 0.1249], ["Rb", "6c", 0, 0, 0.2908], ["Mg", "3a", 0, 0, 0], ["Mg", "3b", 0, 0, 0.5], ["Zn", "6c", 0, 0, 0.4132], ["Cl", "18h", 0.1612, 0.8388, 0.4566], ["Cl", "18h", 0.1661, 0.8339, 0.6257]], "relaxed_in": "r²SCAN+rVV10", "starting_structure": "a calculated one from the Alexandria database"}, "values": {"r²SCAN_gap_without_the_coupling_eV": 4.27, "r²SCAN_gap_with_the_coupling_eV": 4.27, "valence_top_at": "Γ", "conduction_bottom_at": "Γ", "valence_spin_splitting_meV": 0, "valence_spin_splitting_coefficient_α_eV_Å": 0, "conduction_spin_splitting_meV": 0, "conduction_spin_splitting_coefficient_α_eV_Å": 0}, "ground_state": {"method": "r²SCAN+rVV10", "program": "dft", "energy_above_hull_meV_per_atom": 11, "magnetic_order": "none"}, "notes_on_the_results": {"notes": ["Without the coupling, neither edge is a threefold level that lies clear of the other bands, so no split-off energy is given."]}, "run_times": {"this_property": ["r²SCAN single point, 2 runs (20 atoms): 7 s (25 k-points) and 20 s (108 k-points) on 4 vCPUs (Intel Xeon).", "r²SCAN single point with band energies (20 atoms, 25 k-points, bands at 26 k-points): 12 s on 16 vCPUs (Intel Xeon).", "r²SCAN single point with band energies (20 atoms, 25 k-points, bands at 3 k-points): 9 s on 4 vCPUs (Intel Xeon).", "r²SCAN+SOC single point with band energies (20 atoms, 25 k-points, with a search for the band edges over many further k-points): 27 s on 16 vCPUs (Intel Xeon).", "Together these used 13 vCPU-minutes."]}}